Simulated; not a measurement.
{"formula": "Cs2Pd3Te4", "space_group": "Fmmm", "property": "refractive index and optical absorption", "method": {"name": "r²SCAN+rVV10 by independent particles, moved to HSE06's gap, without excitons, local fields, phonons or spin–orbit coupling", "program": "dft", "known_error": "In our tests on 54 crystals with direct gaps over 1.2 eV, it missed the refractive index measured below the gap by 3% on average, while Abbe numbers were about a quarter too high, and absorption near the edge was often only half the measured."}, "notes": ["If p, d or f levels of Te form a band edge, spin–orbit coupling mixes them, which can brighten a weak or forbidden transition, though not one that parity forbids, and can shrink the spread between polarisations.", "The onsets share the error of HSE06's gap. In our tests on nine compounds of Pd, Pt or Ir without moments, none an oxide, fluoride or chloride, HSE06 missed the measured gap by 0.3 eV on average, either way.", "Coordinates of k are in the reciprocal axes of the conventional cell.", "The remaining notes are on the crystal's structure and ground state.", "Without spin–orbit coupling, a narrow gap in r²SCAN+rVV10 of a compound of Sb, Te, Hg or Tl can be too wide as well as too narrow."], "values": {"refractive_index_at_long_wavelengths": 3.0, "electronic_permittivity": 9.01, "refractive_index_at_589_nm": 4.27, "refractive_index_at_589_nm_by_polarisation": {"along a": 4.67, "along b": 4.5, "along c": 3.92}, "birefringence_at_long_wavelengths": 0.183, "birefringence_at_589_nm": 0.754, "abbe_number": null, "onset_of_direct_absorption_at_1_per_μm_eV": 1.47, "onset_above_band_gap_eV": 0.31, "onset_of_direct_absorption_at_10_per_μm_eV": 1.9, "direct_absorption_at_589_nm_per_μm": 30, "efficiency_of_an_ideal_solar_cell_0.5_μm_thick_by_direct_absorption_percent": 24.1}, "structure": {"cell": {"a": 6.856, "b": 11.905, "c": 14.433}, "sites": [["Cs", "8i", 0, 0, 0.3569], ["Pd", "4a", 0, 0, 0], ["Pd", "8e", 0.25, 0.25, 0], ["Te", "16m", 0, 0.1667, 0.1201]], "relaxed_in": "r²SCAN+rVV10", "starting_structure": "a calculated one, made by putting other elements into a structure from the Materials Project or the Crystallography Open Database and relaxing it with the learned potential PET-OMat"}, "ground_state": {"method": "r²SCAN+rVV10", "program": "dft", "energy_above_hull_meV_per_atom": 0, "magnetic_order": "none"}, "notes_on_the_results": {"notes": ["Every transition is moved up by 0.48 eV, which makes the least direct gap 1.36 eV, as in HSE06. The band gap in HSE06 is 1.16 eV, and without phonons nothing is absorbed between the two.", "The transition across r²SCAN+rVV10's least direct gap, at a point near k = (0.69, 0, 0), is weak: its Kane energy 2|p|²/m is 0.09 eV, as a mean over polarisations (0.00 along a, 0.00 along b and 0.28 along c). The first transition at that point whose mean Kane energy is 1 eV or more lies 0.66 eV higher.", "Some polarisation reaches 1 per μm at 1.40 eV, and at 1.95 eV all of them do, a spread of 0.56 eV. By axis, it is first reached at 1.95 eV along a, 1.62 eV along b and 1.40 eV along c.", "Up to 8 eV, the mean ε₂, smoothed by 0.1 eV, has peaks of 14 at 2.3 eV and 7.9 at 4.9 eV.", "Light of 589 nm lies above the direct gap, so the index there is the real part of a complex one, which we haven't tested and which can change fast with the wavelength. The mean index doesn't rise from 656 nm to 486, where it is 4.27 and 2.92, so it has no Abbe number.", "Sunlight (AM1.5G) offers 41.8 mA/cm² above the band gap of 1.16 eV, of which a film 500 nm thick on a mirror, with no reflection at its front, absorbs 30.5 by direct transitions. With only the radiative loss of a perfect absorber with that gap, a film's efficiency would be 24.1%."]}, "run_times": {"this_property": ["HSE06 single point with band energies (9 atoms, 4×4×4 k-mesh, bands at 6 k-points): 28 s on 16 vCPUs (AMD EPYC).", "HSE06 single point (9 atoms, 4×4×4 k-mesh): 26 s on 16 vCPUs (Intel Xeon).", "r²SCAN+rVV10 single point with independent-particle optics (9 atoms, 5×5×5 k-mesh, 135 bands, k·p interpolation between the k-points): 97 s on 4 vCPUs (Intel Xeon).", "r²SCAN+rVV10 single point with independent-particle optics (9 atoms, 5×5×5 k-mesh, 1 k-point for the optics, 31 empty bands): 49 s on 4 vCPUs (Intel Xeon).", "Together these used 24 vCPU-minutes."]}}